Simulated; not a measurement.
{"formula": "MnFe2Ir5", "space_group": "Pbam", "property": "magnetic ground state among collinear orders", "method": {"name": "r²SCAN", "program": "dft", "known_error": "On metals of V to Ni other than oxides and halides in our tests, it told rightly whether a magnet has a net moment or is an antiferromagnet in 82 of 96, made strong magnets' net moments 14% too large on average, and gave moments to 13 of 22 that have no magnetic order. Its competing phases and elements may have used any of our builds. Put on one zero, their energies agreed within 0.13 meV per atom in nine of ten, but about one magnetic run in fifty ended in another state."}, "notes": ["The moments are spins alone, and a site's is that within a sphere whose radius is about 0.4 of its atom's shortest bond.", "A label such as Ir1 counts that element's sites, in the structure's order.", "The values with spin–orbit coupling rest on a further run, with no atom moved and the spins started along c. All the others leave it out.", "r²SCAN puts the magnetic metals Cr, Fe and Co too low in energy beside many of their compounds, so one that has been made can seem unstable, most of all where that element is among its competing phases.", "Plain r²SCAN's moments in the antiferromagnetic metals that we tested were about right where the measured ones are large, but 1 to 2 μB too high where those are about 2 μB or less. Plain r²SCAN also gives moments, small or large, to many metals that have no magnetic order."], "caution": "Some of these results are doubtful; see the notes after them.", "structure": {"cell": {"a": 5.343, "b": 10.634, "c": 3.837}, "sites": [["Mn", "2a", 0, 0, 0], ["Fe", "4h", 0.2317, 0.3694, 0.5], ["Ir", "2c", 0, 0.5, 0], ["Ir", "4g", 0.0218, 0.7514, 0], ["Ir", "4h", 0.2319, 0.1201, 0.5]], "relaxed_in": "r²SCAN", "starting_structure": "a calculated one from the Alexandria database"}, "values": {"magnetic_order": "antiferromagnetic", "kind_of_order_is_decided_in_this_method": true, "net_moment_μB_per_formula_unit": 0.0, "site_moments_μB": {"Mn": [3.47, -3.47], "Fe": [3.16, -3.16], "Ir1": [0.16, -0.16], "Ir2": [0.03, -0.03], "Ir3": [0.21, -0.21]}, "with_spin_orbit": {"sizes_of_spin_moments_μB": {"Mn": 3.45, "Fe": 3.14, "Ir": {"from": 0.04, "to": 0.19}}}, "without_it_on_the_same_k_points": {"sizes_of_spin_moments_μB": {"Mn": 3.47, "Fe": 3.16, "Ir": {"from": 0.03, "to": 0.21}}}, "list_of_orders": [{"order": "the ground state's order (spins opposed in all of the Fe–Mn pairs at 2.80 Å, 2/3 of the Fe–Fe pairs at 3.69 Å and all of the Mn–Mn pairs at 5.98 Å)", "energy_meV_per_magnetic_atom": -137}, {"order": "spins opposed in half of the Fe–Mn pairs at 2.80 Å, none of the Fe–Fe pairs at 3.69 Å and none of the Mn–Mn pairs at 5.98 Å", "energy_meV_per_magnetic_atom": -112}, {"order": "spins opposed in half of the Fe–Mn pairs at 2.80 Å, none of the Fe–Fe pairs at 3.69 Å and all of the Mn–Mn pairs at 5.98 Å", "energy_meV_per_magnetic_atom": -109}, {"order": "Fe opposed to Mn (spins opposed in all of the Fe–Mn pairs at 2.80 Å, none of the Fe–Fe pairs at 3.69 Å and none of the Mn–Mn pairs at 5.98 Å)", "energy_meV_per_magnetic_atom": -92}, {"order": "parallel spins", "energy_meV_per_magnetic_atom": 0}]}, "ground_state": {"method": "r²SCAN", "program": "dft", "energy_above_hull_meV_per_atom": 50}, "notes_on_the_results": {"notes": ["By their coarse meshes of k-points, the list's energies can be several meV off.", "Spins are opposed in all of the Fe–Mn pairs at 2.77 Å and in all of the Fe–Fe pairs at 3.69 Å. The spins form alternating (010) layers, 1.4 to 2.5 Å apart.", "This is the lowest state found from 26 collinear starts. The list's distances and energies, per Mn or Fe atom, are from rougher runs with fewer k-points, on the structure relaxed from parallel spins. With the two compared states relaxed and with the full k-points, this state lies 149 meV per Mn or Fe atom below parallel spins. The list leaves out further states, from −100 up."]}}